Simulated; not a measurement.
{"formula": "RbSnSeS2", "space_group": "P-1", "property": "spin–orbit splittings at the band edges", "method": {"name": "r²SCAN with spin–orbit coupling", "program": "dft", "known_error": "In our tests on 11 semiconductors with no atom heavier than tellurium, r²SCAN's split-off energies were typically 5% under the measured ones (in Carrier and Wei, arXiv:cond-mat/0403409), while its gaps are usually too narrow, and its spin splittings have had only one test against measurement (Sakano et al., arXiv:1205.3005)."}, "notes": ["The bands, and so the gap, were made self-consistent with spin–orbit coupling, with no atom moved.", "The crystal has an inversion, which with time reversal keeps every level twofold, so no band's spins are split.", "Coordinates of k are in the reciprocal axes of the conventional cell.", "The remaining notes are on the crystal's structure and ground state.", "The gap in r²SCAN+rVV10 is typically 20 to 30% too narrow, by our tests."], "values": {"r²SCAN_gap_without_the_coupling_eV": 1.55, "r²SCAN_gap_with_the_coupling_eV": 1.55, "valence_top_at": "zone-boundary point k = (0.5, −0.5, 0)", "conduction_bottom_at": "zone-boundary point k = (0, 0.5, 0)", "valence_spin_splitting_meV": 0, "valence_spin_splitting_coefficient_α_eV_Å": 0, "conduction_spin_splitting_meV": 0, "conduction_spin_splitting_coefficient_α_eV_Å": 0}, "structure": {"cell": {"a": 6.761, "b": 6.54, "c": 7.998, "alpha": 92.98, "beta": 115.88, "gamma": 110.58}, "sites": [["Rb", "2i", 0.2376, 0.1778, 0.3685], ["Sn", "2i", 0.2293, 0.5266, 0.9316], ["Se", "2i", 0.1917, 0.6431, 0.6152], ["S", "2i", 0.234, 0.6839, 0.2156], ["S", "2i", 0.321, 0.201, 0.9451]], "relaxed_in": "r²SCAN+rVV10", "starting_structure": "a calculated one from the Open Quantum Materials Database"}, "ground_state": {"method": "r²SCAN+rVV10", "program": "dft", "energy_above_hull_meV_per_atom": 5, "magnetic_order": "none"}, "notes_on_the_results": {"notes": ["Without the coupling, neither edge is a threefold level that lies clear of the other bands, so no split-off energy is given."]}, "run_times": {"this_property": ["r²SCAN single point (10 atoms, 36 k-points): 11 s on 4 vCPUs (Intel Xeon).", "r²SCAN single point (10 atoms, 144 k-points): 9 s on 16 vCPUs (AMD EPYC).", "r²SCAN single point with band energies, 3 runs (10 atoms, 36 k-points): from 5 s (bands at 60 k-points) to 10 s (bands at 89 k-points) on 16 vCPUs (AMD EPYC), summing to 24 s.", "r²SCAN+SOC single point with band energies (10 atoms, 36 k-points, with a search for the band edges over many further k-points): 11 s on 16 vCPUs (AMD EPYC).", "Together these used 12 vCPU-minutes."]}}